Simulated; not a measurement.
{"formula": "Mg2Pd3O8", "space_group": "C2/m", "property": "electronic permittivity and Born charges", "method": {"name": "HSE06 perturbation theory, with the ions held, on the structure from r²SCAN", "program": "dft", "known_error": "In our tests of HSE06 on 19 crystals without moments, the electronic permittivity was typically 2% from the measured one, and at worst 35% too low."}, "notes": ["The indices and the reflectance, at normal incidence, hold well below the gap and above the vibrations, and the polarisability is by Clausius and Mossotti's relation. A single permittivity is a mean over directions, and the single index and the reflectance follow from the mean electronic permittivity. The principal indices are listed lowest first, and the birefringence is their spread.", "Tensors have x along a and y in the plane of a and b, and a Born tensor is that of the atom at its site's listed position, with a row for each direction of the field. An element's sites are numbered in the structure's order.", "The structure's stability wasn't tested in HSE06.", "The remaining notes are on the crystal's structure and ground state.", "In our tests on compounds of Rh, Ir, Pd, Pt or Au with oxygen or a halogen, the gap in r²SCAN was typically 30 to 50% narrower than HSE06's, which may itself be too wide."], "caution": "Some of these results are doubtful; see the notes after them.", "values": {"electronic_permittivity": 6.0, "refractive_index": 2.45, "principal_refractive_indices": [2.015, 2.622, 2.655], "birefringence": 0.64, "reflectance_below_the_gap": 0.176, "electronic_polarisability_Å3_per_formula_unit": 21.9, "electronic_permittivity_tensor": [[4.12, 0, -0.41], [0, 6.88, 0], [-0.41, 0, 6.99]], "born_charges_e": [{"site": "Mg", "mean": 2.36, "tensor": [[2.94, 0, 0.21], [0, 1.98, 0], [0.31, 0, 2.17]]}, {"site": "Pd1", "mean": 3.06, "tensor": [[1.75, 0, -1.25], [0, 2.66, 0], [-1.9, 0, 4.77]]}, {"site": "Pd2", "mean": 3.44, "tensor": [[1.17, 0, -0.24], [0, 5.09, 0], [0.04, 0, 4.04]]}, {"site": "O1", "mean": -1.94, "tensor": [[-0.71, 0, 0.45], [0, -2.7, 0], [0.26, 0, -2.39]]}, {"site": "O2", "mean": -1.76, "tensor": [[-1.3, 0, 0.6], [0, -2.77, 0], [0.7, 0, -1.19]]}, {"site": "O3", "mean": -1.82, "tensor": [[-1.49, -0.54, -0.2], [-0.66, -1.46, 0.18], [-0.18, 0.61, -2.51]]}]}, "structure": {"cell": {"a": 9.783, "b": 5.93, "c": 5.168, "beta": 101.35}, "sites": [["Mg", "4i", 0.294, 0, 0.9124], ["Pd", "2a", 0, 0, 0], ["Pd", "4h", 0, 0.252, 0.5], ["O", "4i", 0.1061, 0, 0.3696], ["O", "4i", 0.3928, 0, 0.6151], ["O", "8j", 0.122, 0.228, 0.8628]], "relaxed_in": "r²SCAN", "starting_structure": "a calculated one from the Alexandria database"}, "ground_state": {"method": "r²SCAN", "program": "dft", "energy_above_hull_meV_per_atom": 32, "magnetic_order": "none"}, "notes_on_the_results": {"notes": ["Those differ slightly, which adds to the error of any difference between the runs, and can by itself fail a check.", "The field's k-mesh was a little too coarse. So HSE06's response is corrected by two thirds of the change that r²SCAN shows from that mesh to a converged one, since HSE06's electronic permittivity changed by about that share in our tests. Uncorrected, the mean electronic permittivity is 5.89.", "Where the gap without exact exchange is narrow or closed, as it is here, HSE06's electronic permittivity can be far off."]}, "run_times": {"this_property": ["HSE06 single point (13 atoms, 30 k-points): 8 s on 16 vCPUs (AMD EPYC).", "HSE06 DFPT permittivity and Born charges with their ground state (13 atoms, 30 k-points): 5.0 min on 16 vCPUs (AMD EPYC).", "r²SCAN DFPT permittivity and Born charges with their ground state (13 atoms, 30 k-points): 47 s on 16 vCPUs (AMD EPYC).", "r²SCAN DFPT permittivity and Born charges with their ground state (13 atoms, 120 k-points, further k-points of its own for the field's response): 26 s on 16 vCPUs (AMD EPYC).", "Together these used 1.7 vCPU-hours."]}}